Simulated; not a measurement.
{"formula": "Ba3TiO5", "space_group": "I4/mcm", "property": "Raman spectrum", "method": {"name": "harmonic modes at Γ, from force constants, Born charges and Raman tensors by perturbation theory in r²SCAN, with Placzek's formula for a powder's areas at 532 nm and 300 K, off resonance", "program": "The DFT code, with our own scripts for the modes, their symmetries and their areas", "known_error": "In our tests on 40 insulators, half of 110 measured Raman lines were met within 1.4%, and nine in ten within 7%; none of those crystals had an imaginary mode at Γ."}, "notes": ["Strongest means of largest area. Widths aren't calculated, and a narrow line may stand taller.", "Only a few kinds of bond are examined in naming a mode's motion, so it may also stretch others.", "Wavevectors q are in the reciprocal axes of the conventional cell.", "The remaining notes are on the crystal's structure and ground state.", "In a wide-gap oxide of Ti, V, Nb, Ta, Mo or W, the gap in r²SCAN is typically 0 to 15% below the measured edge of absorption, by our tests."], "caution": "Some of these results are doubtful; see the notes after them.", "structure": {"cell": {"a": 7.31, "c": 11.895}, "sites": [["Ba", "4a", 0, 0, 0.25], ["Ba", "8h", 0.1799, 0.6799, 0], ["Ti", "4b", 0, 0.5, 0.25], ["O", "4c", 0, 0, 0], ["O", "16l", 0.1391, 0.6391, 0.3427]], "relaxed_in": "r²SCAN", "starting_structure": "a calculated one from the Materials Project"}, "values": {"lines_allowed_by_symmetry": 15, "strongest_line_cm-1": null, "strongest_line_percent_of_area": null, "strongest_line_efficiency_1e-9_per_cm_per_sr": null, "total_efficiency_1e-9_per_cm_per_sr": null, "lines": [{"frequency_cm-1": 62, "symmetry": "B1g", "area_percent_of_strongest": null, "kinetic_energy_and_motion": "Ba 100%"}, {"frequency_cm-1": 64, "symmetry": "Eg", "area_percent_of_strongest": null, "kinetic_energy_and_motion": "Ba 98%"}, {"frequency_cm-1": 85, "symmetry": "Eg", "area_percent_of_strongest": null, "kinetic_energy_and_motion": "Ba 66%, O 18%, Ti 16%"}, {"frequency_cm-1": 106, "symmetry": "A1g", "area_percent_of_strongest": null, "kinetic_energy_and_motion": "Ba 100%"}, {"frequency_cm-1": 124, "symmetry": "B2g", "area_percent_of_strongest": null, "kinetic_energy_and_motion": "Ba 76%"}, {"frequency_cm-1": 133, "symmetry": "Eg", "area_percent_of_strongest": null, "kinetic_energy_and_motion": "O 59%, Ba 31%"}, {"frequency_cm-1": 173, "symmetry": "Eg", "area_percent_of_strongest": null, "kinetic_energy_and_motion": "O 84%, Ti 15%; turns TiO₄ groups"}, {"frequency_cm-1": 199, "symmetry": "B2g", "area_percent_of_strongest": null, "kinetic_energy_and_motion": "O 52%, Ti 26%, Ba 22%; shifts TiO₄ groups"}, {"frequency_cm-1": 257, "symmetry": "B1g", "area_percent_of_strongest": null, "kinetic_energy_and_motion": "O 100%; bends TiO₄ groups"}, {"frequency_cm-1": 321, "symmetry": "Eg", "area_percent_of_strongest": null, "kinetic_energy_and_motion": "O 74%, Ti 23%; bends TiO₄ groups"}, {"frequency_cm-1": 349, "symmetry": "A1g", "area_percent_of_strongest": null, "kinetic_energy_and_motion": "O 100%; bends TiO₄ groups"}, {"frequency_cm-1": 380, "symmetry": "B2g", "area_percent_of_strongest": null, "kinetic_energy_and_motion": "O 74%, Ti 25%; bends TiO₄ groups"}, {"frequency_cm-1": 711, "symmetry": "B2g", "area_percent_of_strongest": null, "kinetic_energy_and_motion": "O 64%, Ti 35%; stretches Ti–O antisymmetrically"}, {"frequency_cm-1": 713, "symmetry": "Eg", "area_percent_of_strongest": null, "kinetic_energy_and_motion": "O 64%, Ti 36%; stretches Ti–O antisymmetrically"}, {"frequency_cm-1": 769, "symmetry": "A1g", "area_percent_of_strongest": null, "kinetic_energy_and_motion": "O 100%; stretches Ti–O symmetrically"}], "optical_modes_by_where_symmetry_allows_them": {"Raman": "3A1g + 2B1g + 4B2g + 6Eg", "infrared": "5A2u + 8Eu", "neither Raman nor infrared": "2A1u + 3A2g + 3B1u + B2u"}, "mean_electronic_permittivity": 3.9}, "ground_state": {"method": "r²SCAN", "program": "dft", "energy_above_hull_meV_per_atom": 0, "magnetic_order": "none"}, "notes_on_the_results": {"notes": ["By the unsettled areas, the line of largest area, at 769 cm⁻¹ and of symmetry A1g, has an efficiency of 137 × 10⁻⁹ per cm and steradian, and 41% of the area of all the lines. Together, they have 339 × 10⁻⁹ per cm and steradian.", "No strongest line or area counts as a value, since the structure is unstable as calculated.", "In the vibration at 769 cm⁻¹, with the largest move of an atom taken as 0.1 Å, the first-order changes of length include +0.10 Å for Ti–O (1.81 Å long) and −0.10 to 0.00 Å for Ba–O (2.65 to 3.03 Å long, and changing most at 2.65).", "For the three strongest lines by the unsettled areas, the sites with at least 15% of the kinetic energy are: O2 (100%) in the A1g line at 769 cm⁻¹; O2 (100%) in the B1g line at 257 cm⁻¹; O2 (100%) in the A1g line at 349 cm⁻¹. An element's sites are numbered in the structure's order.", "An imaginary frequency means that in r²SCAN the crystal would distort along that vibration. Moving the atoms along the vibration at 62i cm⁻¹ would lower the space group to I4cm.", "An imaginary mode, A2u at 62i cm⁻¹, isn't Raman-active, and so isn't among the lines.", "Its harmonic spectrum, by frozen waves, has a mode of 94i cm⁻¹ at the zone-boundary point q = (0, 0, 1), so the crystal may distort at 0 K, and all of this is for the undistorted structure."]}, "run_times": {"this_property": ["r²SCAN DFPT Γ-point phonons, permittivity and Born charges with their ground state (18 atoms, 32 k-points, further k-points of its own for the field's response): 2.3 min on 4 vCPUs (Intel Xeon Platinum 8488C).", "r²SCAN DFPT Raman tensors and χ⁽²⁾ with their ground state (18 atoms, 3×3×3 k-mesh, 4×4×4 k-mesh for the density and further k-points of its own for the field's response): 66 s on 16 vCPUs (AMD EPYC).", "Together these used 27 vCPU-minutes."]}}